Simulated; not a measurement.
{"formula": "SrPtSb2", "space_group": "P2_1/m", "property": "Bader charges", "method": {"name": "r²SCAN+rVV10, with Bader's analysis of the density", "program": "our DFT code", "known_error": "In our tests on over 100 crystals, our DFT code's and VASP's mean charges of an element differed by 0.01 e in the median, and by about 0.3 e at most, in perchlorates, where our DFT code's match a calculation with all the electrons."}, "notes": ["Sites are numbered by element in the order of the structure's list, and are given only where an element's atoms differ by 0.05 e or more.", "A Bader charge is not an oxidation state: in a salt it's usually smaller, and in an alloy it also counts how the atoms share the space.", "Our own script averages the atoms' charges, and gives any maximum of the density on a bond between two like atoms of a non-metal or metalloid to those atoms.", "Electrons between the atoms, as in an electride, count as an atom's unless the density has a maximum there.", "The values leave out spin–orbit coupling."], "values": {"mean_charges_e": {"Sr": 1.44, "Pt": -1.13, "Sb": -0.15}, "charges_of_unlike_sites_e": {"Sb1": -0.59, "Sb2": 0.28}, "mean_basin_volumes_Å3": {"Sr": 20.3, "Pt": 26.2, "Sb": 29.8}}, "structure": {"cell": {"a": 4.689, "b": 5.01, "c": 9.343, "beta": 104.5}, "sites": [["Sr", "2e", 0.1056, 0.25, 0.213], ["Pt", "2e", 0.3145, 0.25, 0.6293], ["Sb", "2e", 0.4664, 0.25, 0.9203], ["Sb", "2e", 0.7452, 0.25, 0.4901]], "relaxed_in": "r²SCAN+rVV10", "starting_structure": "a calculated one from the Alexandria database"}, "ground_state": {"method": "r²SCAN+rVV10", "program": "our DFT code", "energy_above_hull_meV_per_atom": 54, "magnetic_order": "none"}, "notes_on_the_results": {"notes": ["The remaining notes are on the crystal's structure and ground state.", "The crystal's structure is within 0.1 Å of space group Cmcm."]}, "run_times": {"this_property": ["Our DFT code, r²SCAN+rVV10 single point with Bader charges (8 atoms, 440 k-points): 11 s on 16 vCPUs (AMD EPYC)."]}}